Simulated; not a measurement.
{"material": "amorphous SiO₂/largely crystalline HfO₂ with an oxide layer of 75% Sm and 25% Zr", "family": "dipole layers between amorphous silica and largely crystalline hafnia", "design": {"dopant": "Zr", "codopant": "Sm", "share": 75}, "added_cations_1e14_per_cm2": {"Sm": 5.44, "Zr": 1.81}, "method": "Learned potentials made this structure. NEP89 quenched the two films, and PET-MAD relaxed them, and then, with every mass set to 25 u, melted the middle of the stack at 5000 K, held it at 3200 K for 4.5 ps, cooled it to 1400 K in 9 ps and then to 100 K, and relaxed it. r²SCAN in our DFT code at 500 eV (PAW, Γ point, dipole correction) then relaxed it for up to 12 steps, towards 0.12 eV/Å. Atoms tagged 0 stayed where the potentials put them, and those tagged 2 moved as one body. The undoped stacks' and crystalline oxides' values were calculated beforehand in our DFT code, with the same PAW files. A threshold shift is the vacuum step of a blank, which is the same stack with a layer of HfO₂, less this stack's. The learned potential is poor for open 4f shells, so it melted Y in place of Sm, and only the DFT relaxation tells the two apart. There Sm is trivalent, with its 4f electrons held in the core, so their levels are left out of the gap.", "check_against_measurements": "This method missed its check: for six elements, differences between mean shifts were 0.32 V off, where 0.25 was allowed and predicting no change gives 0.44. That supports a large change's direction, and not its size. The other quantities are unchecked. No measured shift was compared for Sm. No measured shift was compared for Zr.", "limits": "There is no silicon channel, gate metal or fixed charge, and the layer was put at the interface by hand. The potentials have no explicit long-range electrostatics. PET-MAD's energies favour large dipoles more than r²SCAN's do, so it probably exaggerates differences between layers. The slab's free faces can set its gap. The melt's height is fixed by an assumed volume for each oxide, which the added thickness mostly repeats.", "note": "This is one small glass. Its step scatters from glass to glass by 0.6 to 1.2 V, depending on the layer, so only the mean of many is a prediction. A state's shares are as our DFT code divides it among the atoms, and another division would give other shares.", "caution": "Some of these results are doubtful; see the notes after them.", "zero_of_the_shifts": "The blank only adds HfO₂ to HfO₂, which should shift nothing, yet its vacuum step lies 0.26 ± 0.05 V from that of the stack with no layer, for an unknown cause. So the zero of these shifts is unsure by about that much, and those from the blank were mostly more negative than the measured ones.", "threshold_shift_of_all_cells_V": {"mean": -0.406, "standard_error": 0.067, "cells": 128, "mean_from_the_stack_with_no_layer": -0.142}, "r2SCAN": {"vacuum_step_hafnia_less_silica_eV": 0.176, "slab_gap_eV": 3.929, "highest_filled_state_shares": {"Si": 0.0, "O": 0.95, "Hf": 0.05, "Sm": 0.0, "Zr": 0.0}, "lowest_empty_state_shares": {"Si": 0.19, "O": 0.7, "Hf": 0.04, "Sm": 0.05, "Zr": 0.02}, "threshold_shift_V": -1.137, "largest_force_left_eV_per_angstrom": 0.195, "dopants": {"Sm": {"effective_coordination_number": 5.34, "oxygen_bond_angstrom": 2.328, "share_of_its_oxygens_on_Si": 0.42, "share_of_its_oxygens_on_Hf": 0.46}, "Zr": {"effective_coordination_number": 4.65, "oxygen_bond_angstrom": 2.057, "share_of_its_oxygens_on_Si": 0.2, "share_of_its_oxygens_on_Hf": 0.5}}, "Si_O_Si_bridges": 42, "oxygens_on_one_Si": 11, "O_O_bonds": 0}, "structure_from_the_learned_potentials": {"cell_angstrom": [10.5, 10.5, 29.0], "elements": "Si O Si O O Si Si O Si O O O O Si O Si O O O O Si O Si O O Si Si Si O O O O Si O O Si O O O Si O O O Si O Si O O O O O O O Si Si O O O O O O O Si Si Si O Si O O Si O O Hf Hf Hf Hf Hf O O O Hf Hf O Hf Hf O O O O O O Hf O O O O O O Hf Hf O Hf O O O O O O Hf O O O Hf O Hf O Hf Hf O O O O O Hf O Hf O O O O O Hf Hf O Hf Hf O O O O O O O O Sm O Zr Sm O Sm O O Zr O O O O O O Sm Sm O O O Sm", "tags": "111100101001000000000101111000010101001010100010101100110001111111110011222122222111221121121212111112121112121222121121221212121221122121112122111111111111111111111", "positions_angstrom": [[7.946, 5.258, 8.46], [3.779, 4.177, 11.239], [0.747, 1.918, 10.936], [9.981, 1.404, 11.841], [0.617, 8.298, 5.565], [5.634, 7.336, 8.245], [3.1, 5.599, 11.831], [6.863, 6.361, 8.695], [10.029, 8.657, 11.608], [8.092, 10.269, 7.641], [0.619, 5.64, 5.7], [4.935, 8.019, 9.507], [3.835, 1.949, 5.074], [0.667, 4.243, 6.53], [4.625, 6.351, 7.419], [8.202, 0.136, 6.046], [4.425, 3.103, 7.316], [7.179, 9.641, 5.234], [0.771, 4.534, 8.129], [8.822, 2.155, 8.275], [4.677, 1.736, 8.154], [6.848, 5.424, 12.152], [8.435, 2.931, 6.908], [2.457, 9.156, 9.613], [3.949, 5.944, 13.131], [0.319, 4.911, 11.287], [3.669, 2.513, 11.116], [1.352, 7.004, 6.16], [7.817, 1.752, 5.923], [5.42, 7.312, 5.073], [9.778, 3.491, 6.208], [10.342, 9.053, 10.076], [3.579, 0.453, 5.717], [7.968, 0.715, 10.297], [2.006, 3.444, 6.098], [3.631, 8.346, 10.413], [9.753, 10.49, 5.566], [1.272, 7.04, 7.794], [4.175, 9.27, 11.611], [5.799, 8.831, 5.639], [4.76, 1.984, 12.197], [2.869, 7.014, 5.612], [0.721, 8.812, 12.598], [7.788, 0.97, 8.689], [6.238, 1.427, 8.478], [0.658, 9.84, 6.062], [8.235, 4.613, 9.899], [2.009, 0.063, 5.508], [9.265, 6.083, 7.984], [0.725, 9.852, 7.671], [8.59, 8.209, 11.994], [7.675, 0.816, 13.037], [3.978, 0.544, 7.295], [3.627, 3.347, 5.92], [9.814, 6.602, 15.755], [0.924, 0.906, 9.695], [5.976, 8.555, 7.232], [4.214, 4.76, 5.321], [7.401, 4.099, 7.431], [5.431, 1.295, 15.044], [9.462, 5.0, 12.152], [3.954, 1.982, 9.612], [8.033, 4.567, 11.497], [0.281, 6.01, 8.565], [8.338, 1.462, 11.713], [1.578, 5.2, 12.236], [1.036, 9.846, 9.25], [7.605, 10.495, 16.117], [4.566, 9.791, 5.156], [4.319, 6.324, 5.816], [0.415, 3.462, 10.57], [0.311, 6.112, 10.173], [6.901, 4.375, 22.395], [9.488, 2.622, 23.494], [4.238, 9.624, 23.487], [2.8, 4.459, 18.735], [9.49, 9.622, 23.491], [8.341, 0.876, 23.919], [5.492, 6.123, 21.911], [2.77, 6.124, 22.106], [1.654, 4.375, 22.398], [5.748, 6.079, 19.781], [6.821, 4.328, 20.25], [2.17, 1.034, 18.374], [9.487, 6.121, 23.493], [5.532, 4.378, 23.87], [9.765, 4.59, 18.818], [1.723, 6.22, 18.274], [0.281, 7.877, 23.86], [4.291, 7.497, 19.415], [9.445, 7.637, 19.809], [1.654, 7.876, 22.39], [4.077, 4.848, 17.185], [8.34, 4.375, 23.922], [0.785, 6.994, 15.233], [0.281, 4.37, 23.868], [3.626, 2.436, 18.913], [1.426, 0.603, 20.233], [2.678, 8.093, 18.366], [7.423, 1.566, 14.916], [4.392, 4.599, 19.9], [6.903, 7.87, 22.392], [3.409, 0.926, 16.719], [2.767, 2.627, 22.11], [6.191, 0.883, 20.094], [2.214, 1.982, 11.641], [6.002, 2.931, 17.623], [0.243, 2.617, 21.912], [5.585, 2.806, 19.647], [8.022, 6.121, 22.1], [6.744, 7.928, 20.262], [5.488, 2.633, 21.91], [6.904, 0.875, 22.392], [2.767, 9.626, 22.098], [0.13, 9.508, 19.828], [5.53, 0.876, 23.859], [9.439, 0.301, 16.907], [5.364, 9.528, 19.75], [8.341, 7.868, 23.919], [8.959, 9.896, 18.707], [8.017, 2.627, 22.105], [3.091, 7.879, 23.917], [6.953, 3.518, 14.727], [4.238, 2.626, 23.496], [1.467, 7.942, 20.206], [1.652, 0.875, 22.392], [0.034, 10.246, 15.451], [3.091, 0.873, 23.918], [1.544, 4.534, 20.303], [0.24, 9.626, 21.906], [5.532, 7.875, 23.863], [7.983, 8.044, 18.439], [10.298, 3.445, 17.334], [3.09, 4.378, 23.927], [4.239, 6.126, 23.496], [0.242, 6.039, 19.772], [5.49, 9.621, 21.903], [6.249, 9.166, 17.997], [9.307, 7.522, 17.024], [6.894, 6.3, 18.107], [0.246, 6.12, 21.913], [8.959, 2.248, 16.236], [0.281, 0.87, 23.866], [8.014, 9.622, 22.11], [3.642, 5.983, 15.409], [3.34, 10.096, 14.282], [4.3, 2.733, 16.474], [7.247, 5.096, 16.22], [3.378, 8.086, 16.434], [1.471, 9.012, 14.668], [3.078, 6.857, 10.819], [0.153, 1.52, 18.038], [4.762, 10.465, 13.106], [5.878, 9.138, 14.101], [1.811, 3.288, 17.327], [3.874, 3.756, 14.826], [3.631, 9.956, 18.877], [9.689, 4.999, 16.15], [7.75, 2.988, 11.773], [5.015, 9.809, 16.178], [7.018, 7.354, 13.44], [1.205, 9.55, 18.061], [5.797, 6.065, 14.958], [8.485, 6.677, 14.794], [5.387, 4.058, 13.314]]}, "structure_after_r2SCAN": {"cell_angstrom": [10.5, 10.5, 29.0], "elements": "Si O Si O O Si Si O Si O O O O Si O Si O O O O Si O Si O O Si Si Si O O O O Si O O Si O O O Si O O O Si O Si O O O O O O O Si Si O O O O O O O Si Si Si O Si O O Si O O Hf Hf Hf Hf Hf O O O Hf Hf O Hf Hf O O O O O O Hf O O O O O O Hf Hf O Hf O O O O O O Hf O O O Hf O Hf O Hf Hf O O O O O Hf O Hf O O O O O Hf Hf O Hf Hf O O O O O O O O Sm O Zr Sm O Sm O O Zr O O O O O O Sm Sm O O O Sm", "tags": "111100101001000000000101111000010101001010100010101100110001111111110011222122222111221121121212111112121112121222121121221212121221122121112122111111111111111111111", "positions_angstrom": [[7.948, 5.258, 8.458], [3.91, 3.946, 11.269], [0.845, 1.794, 10.914], [10.059, 1.389, 11.817], [0.617, 8.298, 5.565], [5.634, 7.336, 8.245], [3.244, 5.367, 11.858], [6.863, 6.361, 8.695], [10.198, 7.953, 11.276], [8.092, 10.269, 7.641], [0.619, 5.64, 5.7], [4.964, 7.999, 9.518], [3.835, 1.949, 5.074], [0.667, 4.243, 6.53], [4.625, 6.351, 7.419], [8.202, 0.136, 6.046], [4.425, 3.103, 7.316], [7.179, 9.641, 5.234], [0.771, 4.534, 8.129], [8.822, 2.155, 8.275], [4.677, 1.736, 8.154], [6.953, 5.215, 12.062], [8.435, 2.931, 6.908], [2.482, 8.936, 9.58], [4.012, 5.649, 13.215], [0.429, 4.72, 11.236], [3.748, 2.293, 11.149], [1.352, 7.004, 6.16], [7.817, 1.752, 5.923], [5.42, 7.312, 5.073], [9.778, 3.491, 6.208], [10.384, 8.77, 9.889], [3.579, 0.453, 5.717], [8.043, 0.596, 10.25], [2.006, 3.444, 6.098], [3.647, 8.17, 10.447], [9.753, 10.49, 5.566], [1.272, 7.04, 7.794], [4.095, 9.077, 11.674], [5.799, 8.831, 5.639], [4.836, 1.648, 12.15], [2.869, 7.014, 5.612], [0.878, 8.127, 12.286], [7.788, 0.97, 8.689], [6.238, 1.427, 8.478], [0.658, 9.84, 6.062], [8.312, 4.526, 9.832], [2.009, 0.063, 5.508], [9.268, 6.102, 7.998], [0.725, 9.852, 7.671], [8.741, 7.61, 11.694], [7.874, 0.547, 12.985], [3.978, 0.544, 7.295], [3.627, 3.347, 5.92], [10.251, 5.934, 15.689], [0.996, 0.697, 9.755], [5.976, 8.555, 7.232], [4.214, 4.76, 5.321], [7.401, 4.099, 7.431], [5.653, 0.831, 14.984], [9.573, 4.67, 12.092], [3.937, 1.88, 9.594], [8.122, 4.356, 11.42], [0.28, 6.01, 8.568], [8.432, 1.293, 11.679], [1.685, 5.004, 12.168], [1.082, 9.669, 9.229], [7.819, 9.979, 16.122], [4.566, 9.791, 5.156], [4.319, 6.324, 5.816], [0.594, 3.331, 10.422], [0.308, 6.063, 10.213], [7.288, 3.6, 22.406], [9.876, 1.847, 23.505], [4.625, 8.849, 23.498], [3.191, 3.753, 18.745], [9.878, 8.847, 23.502], [8.729, 0.1, 23.93], [5.879, 5.348, 21.922], [3.158, 5.349, 22.118], [2.042, 3.6, 22.409], [6.116, 5.308, 19.818], [7.179, 3.536, 20.227], [2.558, 0.247, 18.403], [9.875, 5.346, 23.504], [5.92, 3.603, 23.881], [10.239, 3.948, 18.616], [2.178, 5.545, 18.25], [0.669, 7.102, 23.871], [4.71, 6.809, 19.51], [9.855, 6.907, 19.852], [2.042, 7.1, 22.401], [4.572, 4.199, 17.261], [8.728, 3.6, 23.933], [1.26, 6.354, 15.274], [0.668, 3.595, 23.879], [3.877, 1.746, 18.953], [1.768, -0.143, 20.243], [3.123, 7.401, 18.426], [7.665, 1.086, 14.936], [4.749, 3.853, 19.946], [7.291, 7.095, 22.403], [3.691, 0.329, 16.718], [3.155, 1.852, 22.121], [6.584, 0.13, 20.129], [2.271, 1.837, 11.681], [6.245, 2.015, 17.644], [0.63, 1.842, 21.923], [5.909, 2.032, 19.657], [8.41, 5.346, 22.111], [7.172, 7.165, 20.288], [5.876, 1.858, 21.922], [7.292, 0.1, 22.403], [3.155, 8.851, 22.11], [0.526, 8.741, 19.847], [5.918, 0.101, 23.87], [9.698, -0.293, 16.88], [5.796, 8.767, 19.787], [8.729, 7.093, 23.93], [9.413, 9.154, 18.622], [8.404, 1.852, 22.116], [3.478, 7.104, 23.928], [7.231, 3.007, 14.734], [4.626, 1.851, 23.508], [1.865, 7.181, 20.223], [2.039, 0.1, 22.404], [0.117, 9.442, 15.406], [3.478, 0.098, 23.929], [1.909, 3.808, 20.287], [0.627, 8.851, 21.917], [5.919, 7.1, 23.874], [8.39, 7.284, 18.506], [10.766, 2.824, 17.128], [3.478, 3.603, 23.938], [4.627, 5.35, 23.507], [0.668, 5.318, 19.75], [5.878, 8.846, 21.915], [6.723, 8.442, 18.05], [9.642, 6.587, 17.071], [7.259, 5.596, 18.177], [0.634, 5.345, 21.924], [9.296, 1.646, 16.167], [0.669, 0.095, 23.877], [8.401, 8.847, 22.121], [3.69, 5.388, 15.546], [3.448, 9.71, 14.338], [4.548, 2.144, 16.457], [7.653, 4.66, 16.163], [3.852, 7.464, 16.552], [1.658, 8.417, 14.383], [3.245, 6.617, 10.819], [0.657, 0.873, 17.811], [4.86, 10.168, 13.202], [6.049, 8.792, 14.026], [2.267, 2.859, 17.09], [4.101, 3.22, 14.823], [4.111, 9.281, 18.841], [10.147, 4.301, 15.862], [7.749, 2.788, 11.687], [5.378, 9.261, 16.293], [7.318, 7.029, 13.455], [1.635, 8.804, 18.113], [6.106, 5.582, 14.879], [8.976, 6.23, 14.7], [5.629, 3.71, 13.313]]}, "notes_on_the_results": {"known_limit": "Where our DFT code holds a lanthanide's 4f shell in the core, it uses pslibrary's PAW files with an added f projector. That projector was set by agreement with VASP, so a repeat in VASP isn't wholly independent. "}, "run_times": ["melt and quench of 2 cells with the learned potential PET-MAD, 64 runs (165 atoms): 2,221 to 6,675 s each on 4 vCPUs (AMD EPYC, Intel Xeon).", "r²SCAN relaxation in our DFT code, 128 runs (165 atoms): 161 to 1,222 s each on 16 vCPUs (AMD EPYC, Intel Xeon).", "HSE06 single point in our DFT code, 4 runs (165 atoms): 526 to 1,057 s each on 16 vCPUs (AMD EPYC, Intel Xeon)."]}